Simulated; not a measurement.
{"formula": "AgHg2BSe4", "space_group": "I-4", "property": "electric field gradients and quadrupole couplings", "method": {"name": "r²SCAN+rVV10", "program": "dft", "known_error": "These runs use's own PAW data, which differ from the ground state's."}, "notes": ["The gradients are for atoms at rest. Vzz is the tensor's principal value of largest size. A coupling is the size of eQVzz/h, for the isotope's tabulated quadrupole moment Q (Stone, IAEA, INDC(NDS)-0833, 2021). A site's number counts its element's sites in the structure's order.", "Spin–orbit coupling is left out, which can move the gradients at and beside Hg. In our tests it moved some heavy elements' by next to nothing, and Bi's in Bi₂Se₃ by over half.", "The remaining notes are on the crystal's structure and ground state.", "r²SCAN+rVV10 puts Cu's and Ag's filled d levels too high, so such a compound's gap is typically 0.6 to 1.1 eV too narrow, and can close.", "With spin–orbit coupling a gap in r²SCAN+rVV10 is usually too narrow, so it needn't be nearer the real one than the gap without."], "caution": "Some of these results are doubtful; see the notes after them.", "values": {"sites": {"Ag": {"Vzz_1e21_V_per_m2": -3.46, "asymmetry": 0.0}, "Hg1": {"Vzz_1e21_V_per_m2": -8.09, "asymmetry": 0.0, "Vzz_axis": "along c", "isotope": "201Hg", "quadrupole_coupling_size_MHz": 75.7, "highest_NQR_line_MHz": 37.8}, "Hg2": {"Vzz_1e21_V_per_m2": 25.2, "asymmetry": 0.0, "Vzz_axis": "along c", "isotope": "201Hg", "quadrupole_coupling_size_MHz": 235, "highest_NQR_line_MHz": 118}, "B": {"Vzz_1e21_V_per_m2": -0.03, "asymmetry": 0.0, "isotope": "11B", "quadrupole_coupling_size_MHz": 0.029, "highest_NQR_line_MHz": 0.015}, "Se": {"Vzz_1e21_V_per_m2": 18.2, "asymmetry": 0.87}}}, "structure": {"cell": {"a": 5.777, "c": 11.376}, "sites": [["Ag", "2a", 0, 0, 0], ["Hg", "2b", 0, 0, 0.5], ["Hg", "2c", 0, 0.5, 0.25], ["B", "2d", 0, 0.5, 0.75], ["Se", "8g", 0.1994, 0.2916, 0.8583]], "relaxed_in": "r²SCAN+rVV10", "starting_structure": "a calculated one from the Alexandria database"}, "ground_state": {"method": "r²SCAN+rVV10", "program": "dft", "energy_above_hull_meV_per_atom": 49, "magnetic_order": "none"}, "notes_on_the_results": {"notes": ["We haven't compared a gradient at Hg1 and Hg2 with measurement, so the known error doesn't cover it.", "Where the asymmetry is near 1, Vzz's sign and axis say little."]}, "run_times": {"this_property": ["r²SCAN+rVV10 single point with electric field gradients (8 atoms, 200 k-points): 32 s on 4 vCPUs (Intel Xeon)."]}}